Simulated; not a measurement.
{"formula": "CuSn", "space_group": "P6_3/mmc", "property": "phonon-limited electrical resistivity", "method": {"name": "Harmonic phonons and their coupling to the electrons by linear response in r²SCAN, without spin–orbit coupling, and then the Boltzmann equation, whose result our own script scales to the converged plasma energy", "program": "dft", "known_error": "In our tests it gave 0.35 to 1.6 times the measured resistivities of 37 compounds, and typically 0.85 times."}, "notes": ["The mesh of phonons stands for a supercell 12 Å wide. The electrons' smearing of 0.4 eV, with which the phonons were calculated, can hide a weak charge-density wave. For the sums over the Fermi surface, the phonons and their coupling were interpolated onto a much denser mesh.", "The resistivity that is given without an axis is the inverse of the conductivity's mean over directions, the mean free path is a mean too, and the plasma energy a root mean square.", "The wire is a square one along the best of three directions at right angles, whose walls scatter every electron diffusely. Wires in other directions may differ: in our two tests on cubic metals, they gave up to 7% more in NiAl, and about twice as much in ReO₃.", "In our tests on 20 superconductors, λ in r²SCAN was typically 1.5 times the value inferred from experiment.", "The remaining notes are on the crystal's structure and ground state.", "r²SCAN puts grey tin, the reference for Sn, about 0.1 eV per atom too far below white tin, the metal (against the real difference in Mehl et al., arXiv:2010.07168). So a metal's formation energy can be about 0.1 eV too high for each Sn atom, as our fit to measured intermetallics also finds, with a wide scatter. That changes its energy above the hull only where elemental Sn is a competing phase."], "caution": "Some of these results are doubtful; see the notes after them.", "structure": {"cell": {"a": 4.135, "c": 5.021}, "sites": [["Cu", "2a", 0, 0, 0], ["Sn", "2c", "1/3", "2/3", 0.25]], "relaxed_in": "r²SCAN", "starting_structure": "a calculated one from the Materials Project"}, "values": {"resistivity_300K_microohm_cm": 5.9, "resistivity_by_axis_300K_microohm_cm": {"a": 5.4, "c": 7.2}, "resistivity_rise_300K_percent_per_K": 0.35, "resistivity_77K_microohm_cm": 1.2, "resistivity_of_8nm_wire_along_best_of_three_axes_300K_microohm_cm": 17, "current_weighted_mean_free_path_300K_nm": 16, "drude_lifetime_300K_fs": 12, "electronic_thermal_conductivity_by_wiedemann_franz_300K_W_per_m_K": 120, "plasma_energy_eV": 8.3, "plasma_energy_by_axis_eV": {"a": 8.6, "c": 7.7}, "root_mean_square_fermi_speed_1e6_m_per_s": 1.25, "states_of_both_spins_at_fermi_level_per_eV_per_atom": 0.31, "electron_phonon_coupling_lambda": 0.35, "transport_electron_phonon_coupling": 0.35, "phonon_energy_below_which_half_of_the_transport_coupling_lies_meV": 12, "phonon_energy_below_which_half_of_the_resistivity_at_77K_lies_meV": 10}, "ground_state": {"method": "r²SCAN", "program": "dft", "energy_above_hull_meV_per_atom": 11, "magnetic_order": "none"}, "notes_on_the_results": {"notes": ["In μΩ cm, the resistivity is 1207 times the transport coupling, λ_tr, over the square of the plasma energy in eV, times 0.98 for how fully 300 K excites the phonons, and times 0.97 for the rest: the current favours the states that scatter least, and the bands change within kT of the Fermi level. The rise with temperature and the value at 77 K are by Ziman's formula, which at 77 K lay 10 to 80% above the full Boltzmann equation in our tests.", "The mean free path isn't scaled to the converged plasma energy, and its convergence with the mesh for the Fermi surface wasn't checked. With an eighth of the points on the mesh for the Fermi surface, the resistivity comes out 2% lower, and changes by up to 2% along single directions, and the wire's differs by 1%. The full mesh's density of states is within 3% of the converged one. The phonons' own mesh wasn't refined. The phonons were calculated directly at none of the wavevectors that would double the primitive cell, so an instability there could be missed."]}, "run_times": {"this_property": ["r²SCAN single point (4 atoms, 180 k-points): 4 s on 4 vCPUs (Intel Xeon 6975P-C).", "r²SCAN relaxation, 2 runs (4 atoms, 4 steps): 5 s (648 k-points) and 19 s (3,328 k-points) on 4 vCPUs (Intel Xeon 6975P-C).", "r²SCAN DFPT electron–phonon coupling with its ground state, Boltzmann resistivity and Eliashberg equations (4 atoms, 9×9×9 k-mesh, 3×3×3 q-mesh, 20×20×20 fine k- and q-mesh): 20 min on 16 vCPUs (Intel Xeon).", "Together these used 5.3 vCPU-hours."]}}